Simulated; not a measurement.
{"formula": "Au7Zn2Ga2", "space_group": "C2/m", "property": "plasma frequency and Fermi velocity", "method": {"name": "r²SCAN", "program": "The DFT code and BoltzTraP2 26.3.1", "known_error": "In our tests on 28 metals, its plasma frequencies missed the measured ones by 13% in the median and were mostly too high, most of all in the magnets Fe and FeSn, at 1.7 and 2.6 times the measured."}, "notes": ["BoltzTraP2 interpolated the bands from 6307 irreducible k-points. The sums over the Fermi surface are at 300 K, without spin–orbit coupling. The plasma frequency is Drude's, unscreened. All electrons are taken to have one mean free path λ, which isn't calculated. Correlations that make electrons heavier are left out."], "structure": {"cell": {"a": 6.037, "b": 9.525, "c": 6.969, "beta": 101.57}, "sites": [["Au", "2a", 0, 0, 0], ["Au", "4i", 0.4412, 0, 0.2165], ["Au", "8j", 0.1878, 0.2539, 0.1946], ["Zn", "4h", 0, 0.3099, 0.5], ["Ga", "4i", 0.1174, 0, 0.6661]], "relaxed_in": "r²SCAN", "starting_structure": "a calculated one from the Alexandria database"}, "values": {"plasma_frequency_eV": 4.85, "rms_fermi_velocity_1e5_m_per_s": 7.45, "resistivity_times_mean_free_path_1e-16_ohm_m2": 16.7, "lowest_plasma_frequency_eV": 4.44, "highest_plasma_frequency_eV": 5.26, "resistivity_times_mean_free_path_along_best_axis_1e-16_ohm_m2": 15.2, "resistivity_times_mean_free_path_along_worst_axis_1e-16_ohm_m2": 18.5}, "ground_state": {"method": "r²SCAN", "program": "dft", "energy_above_hull_meV_per_atom": 73, "magnetic_order": "none"}, "notes_on_the_results": {"notes": ["The plasma frequency is 5.26 eV at 17° from the normal to the ab plane, 4.80 at 17° from a and 4.44 along b, with a root mean square of 4.85. On their own k-mesh, these sums have 0.29 states per eV and atom at the Fermi level.", "The resistivity times λ is 15.2 × 10⁻¹⁶ Ω m² at 7° from [101], 16.8 at 15° from [10−1] and 18.5 along b, with a harmonic mean of 16.7."]}, "run_times": {"this_property": ["r²SCAN single point with band energies, 15 runs (11 atoms, 245 k-points): from 20 s (bands at 320 k-points) to 67 s (bands at 1,144 k-points) on 16 vCPUs (Intel Xeon), summing to 10 min.", "BoltzTraP2, band interpolation and Boltzmann transport, 4 runs (11 atoms, 4 bands): from 6 s (114 irreducible k-points) to 29 s (2,289 irreducible k-points) on 4 vCPUs (Intel Xeon), summing to 53 s.", "BoltzTraP2, band interpolation and Boltzmann transport (11 atoms, 4 bands, 6,307 irreducible k-points): 70 s on 32 vCPUs (AMD EPYC).", "Together these used 3.5 vCPU-hours."]}}